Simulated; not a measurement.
{"formula": "ZrOTe", "space_group": "P4/nmm", "property": "point defect", "of": {"defect": "F on O's site"}, "method": {"name": "HSE06 supercell at one k-point, with the atoms held where r²SCAN+rVV10 left them after a search in PBEsol, and corrected for its size", "program": "VASP 6.6.1, with our DFT code for the band gap and the permittivities, and pydefect 0.10.1 for the correction"}, "notes": ["Charges from +1 to −1 were calculated, in a supercell of 48 atoms whose images lie 10.3 Å apart. There, at one mean-value k-point, away from Γ, VASP relaxed ten defect structures with PBEsol, and then, with r²SCAN+rVV10, the best at each charge that the defect held. A relaxation stops, often at its first step in the second functional, once it is predicted to gain under 4 meV more in the first or 8 meV in the second, and that gain is counted. One that runs out of steps may have up to 50 meV left. The size correction (after Kumagai and Oba) uses a static permittivity of 11 to 24 by axis.", "Only the nearest neighbours are listed, so longer bonds may be left out.", "A shallow level's depth isn't the hybrid's own, since the model takes its mass and permittivity from the study in r²SCAN.", "The remaining notes are on the crystal's structure and ground state.", "With spin–orbit coupling a gap in r²SCAN+rVV10 is usually too narrow, so it needn't be nearer the real one than the gap without."], "caution": "Some of these results are doubtful; see the notes after them.", "values": {"host_band_gap_eV": 1.29, "stable_charges": [1, 0], "further_charges_may_be_stable": true, "transition_levels": [{"charges": "+1/0", "above_valence_band_eV": 1.25, "below_conduction_band_eV": 0.04, "kind": "shallow donor"}]}, "structure": {"origin_choice": 2, "cell": {"a": 3.646, "c": 8.987}, "sites": [["Zr", "2c", 0.25, 0.25, 0.1334], ["O", "2a", 0.75, 0.25, 0], ["Te", "2c", 0.25, 0.25, 0.6818]], "relaxed_in": "r²SCAN+rVV10", "starting_structure": "a calculated one from the Alexandria database"}, "ground_state": {"method": "r²SCAN+rVV10", "program": "our DFT code", "energy_above_hull_meV_per_atom": 21, "magnetic_order": "none"}, "notes_on_the_results": {"notes": ["VASP then ran HSE06 on two of the defect's structures and on the perfect cell, with the atoms held. Those are the states that were stable in r²SCAN or might become so, and the hybrid hasn't tested any other charge. The valence-band top is the perfect cell's highest level, moved by r²SCAN's step from its k-point to the true top, and the gap of 1.3 eV is HSE06's by our DFT code. These values leave out spin–orbit coupling, which narrows the ground state's gap by 0.23 eV.", "As the Fermi level rises through the gap, the defect's charge goes from +1 to 0. (+1/0) is shallow: no deeper state of its electron was found, and a hydrogen-like model with a calculated band mass of 1.1 free-electron masses binds it by roughly 0.042 eV. No negative state was found to be stable in the gap.", "Counting from the valence-band top, the study from r²SCAN+rVV10's energies, in the same gap, has (+1/0) at 1.25 eV.", "At a charge of +1, it has 4 Zr at 2.30 Å and 4 O at 2.54 Å, where O had 4 Zr at 2.18 Å and 4 O at 2.58 Å.", "In HSE06 some of the charge is in a band at a charge of 0, so that state is left out.", "At a charge of −1 the extra electrons spread widely from each of the search's usual starting structures that settled in PBEsol, whose conduction band lies too low. So four distorted starting structures were relaxed again at a k-point where that band lies 0.21 eV higher. None gave a settled structure with those electrons localised in the gap. A DX centre isn't ruled out.", "These further numbers aren't settled. A state at a charge of 0 isn't counted, since some of the charge is in a band. If it is counted, then by HSE06's own states, at +1 and 0, (+1/0) lies 0.13 eV below the conduction-band bottom. The energy of so spread an electron depends on the cell. At its one k-point, the perfect crystal's lowest empty level lies 0.18 eV above the conduction-band bottom, and the electron gains up to 0.14 eV by exchange with itself.", "The remaining notes are on the crystal's structure and ground state.", "At its size, the gap in r²SCAN+rVV10 is typically 20 to 40% too narrow, by our tests, and can be under half the real one."], "on_the_method": {"known_error": "Twenty donors' levels were 0.13 eV from measured ones on average, but the eight deeper than 0.1 eV were 0.3 off and the worst 1.2."}}, "run_times": {"this_property": ["Our DFT code, r²SCAN single point, 2 runs (6 atoms): 6 s (100 k-points) and 6 s (294 k-points) on 4 vCPUs (AMD EPYC).", "Our DFT code, r²SCAN single point with band energies, 2 runs (6 atoms, 196 k-points): 7 s (bands at 17 k-points) and 11 s (bands at 123 k-points) on 4 vCPUs (AMD EPYC).", "Our DFT code, HSE06 single point with band energies (6 atoms, 128 k-points, bands at 2 k-points): 37 s on 16 vCPUs (Intel Xeon).", "Our DFT code, r²SCAN single point with band energies (6 atoms, 144 k-points, bands at 4 k-points): 7 s on 4 vCPUs (Intel Xeon).", "Our DFT code, r²SCAN DFPT Γ-point phonons, permittivity and Born charges with their ground state (6 atoms, 196 k-points, 1,176-point k-mesh for the density and further k-points of its own for the field's response): 56 s on 16 vCPUs (Intel Xeon).", "pydefect, finite-size charge corrections, 10 runs: 2 to 3 s each on 4 vCPUs, summing to 21 s.", "Its runs, timed or not, include those on the perfect crystal, and the semilocal search for the defect's structures."]}}